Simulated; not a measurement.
{"series": "Capture at the levels of C_O–Sn_Ga in β-Ga₂O₃", "what_changes": "the charge", "about": "These values are gathered from the members' own records, and the series may have further members that aren't given here. A pair of members is compared in the methods that have both. The methods disagree on it if two put it in opposite orders, each by more than any stated margin, and it's otherwise too close to tell if one is within that margin. Signs are counted likewise. A percentage is null where the mean size is within the margin. Agreement between methods doesn't show that they're right.", "quantities": [{"quantity": "the level above the valence band, in eV", "methods_and_checks": ["DFT, in supercells of 120 to 224 sites, with the screened hybrid HSE06, r²SCAN with 1/ε∞ of exact exchange (DD-r²SCAN), the middle-range hybrid HISS and plain r²SCAN. Each has its own band edges and its own curves, along the line between the two charges' minima. A small v is a vacancy. HSE06's levels passed their lab check, missing 55 measured ones, mostly in Si, Ge and GaN, by 0.13 eV on average (10% of the gap), while HISS's and r²SCAN's failed it. HSE06's differences within a host missed by 0.14 eV, nearly their own mean size, its only three in oxides were about 0.4 eV too shallow, and no gate oxide or silicon nitride was checked."], "members": [{"member": "(+3/+2)", "note": "It lies on site 1 of O's 3 kinds (3 Ga at a mean 1.91 Å in the crystal) and site 2 of Ga's 2 kinds (6 O at a mean 2.00 Å in the crystal). +3 is never the stable charge. +2 is never the stable charge. Its own record has further notes.", "HSE06": 2.19, "DD-r²SCAN": 2.81, "HISS": 2.83, "r²SCAN": 1.25}, {"member": "(+1/0)", "note": "It lies on site 2 of Ga's 2 kinds (6 O at a mean 2.00 Å in the crystal) and site 3 of O's 3 kinds (3 Ga at a mean 1.87 Å in the crystal). 0 is never the stable charge. Its own record has further notes.", "HSE06": 3.24, "DD-r²SCAN": 3.7, "HISS": 3.79, "r²SCAN": 2.15}], "agreement": {"margin": 0.03, "all methods": {"on_each_member's_sign": {"disagree": 0}, "on_each_pair's_order": {"disagree": 0}}, "DD-r²SCAN against HSE06": {"on_each_member's_sign": {"disagree": 0}, "on_each_pair's_order": {"disagree": 0}, "mean_difference": 0.54, "mean_absolute_difference_as_percent_of_the_mean_size": 19.9, "mean_absolute_difference_in_changes_between_members_as_percent_of_their_mean_size": 15.2}, "HISS against HSE06": {"on_each_member's_sign": {"disagree": 0}, "on_each_pair's_order": {"disagree": 0}, "mean_difference": 0.595, "mean_absolute_difference_as_percent_of_the_mean_size": 21.9, "mean_absolute_difference_in_changes_between_members_as_percent_of_their_mean_size": 8.6}, "r²SCAN against HSE06": {"on_each_member's_sign": {"disagree": 0}, "on_each_pair's_order": {"disagree": 0}, "mean_difference": -1.02, "mean_absolute_difference_as_percent_of_the_mean_size": 37.4, "mean_absolute_difference_in_changes_between_members_as_percent_of_their_mean_size": 14.3}}}, {"quantity": "the mean of the two charges' relaxation energies, in eV", "methods_and_checks": ["DFT, in supercells of 120 to 224 sites, with the screened hybrid HSE06, r²SCAN with 1/ε∞ of exact exchange (DD-r²SCAN), the middle-range hybrid HISS and plain r²SCAN. Each has its own band edges and its own curves, along the line between the two charges' minima. A small v is a vacancy. These missed their lab check: 20 in HSE06, mostly in GaN, were too large by 0.17 eV on average (53% of their mean), as an offset and not a factor, though changes within a host were good to 28%."], "members": [{"member": "(+3/+2)", "note": "It lies on site 1 of O's 3 kinds (3 Ga at a mean 1.91 Å in the crystal) and site 2 of Ga's 2 kinds (6 O at a mean 2.00 Å in the crystal). +3 is never the stable charge. +2 is never the stable charge. Its own record has further notes.", "HSE06": 1.3, "DD-r²SCAN": 1.38, "HISS": 1.41, "r²SCAN": 1.21}, {"member": "(+1/0)", "note": "It lies on site 2 of Ga's 2 kinds (6 O at a mean 2.00 Å in the crystal) and site 3 of O's 3 kinds (3 Ga at a mean 1.87 Å in the crystal). 0 is never the stable charge. Its own record has further notes. HSE06's, DD-r²SCAN's, HISS's and r²SCAN's rest on an extended curve."}]}, {"quantity": "the classical barrier to capturing an electron, in eV, where the level is in the gap and the curves give one under 2.5", "methods_and_checks": ["DFT, in supercells of 120 to 224 sites, with the screened hybrid HSE06, r²SCAN with 1/ε∞ of exact exchange (DD-r²SCAN), the middle-range hybrid HISS and plain r²SCAN. Each has its own band edges and its own curves, along the line between the two charges' minima. A small v is a vacancy. These missed their lab check: half of 16 in HSE06 were 0.12 to 2.3 eV where the measured activation energy is under 0.09, so a high one doesn't show that the real capture is slow."], "members": [{"member": "(+3/+2)", "note": "It lies on site 1 of O's 3 kinds (3 Ga at a mean 1.91 Å in the crystal) and site 2 of Ga's 2 kinds (6 O at a mean 2.00 Å in the crystal). +3 is never the stable charge. +2 is never the stable charge. Its own record has further notes. HSE06's, DD-r²SCAN's, HISS's and r²SCAN's rest on an extended curve.", "r²SCAN": 0.07}, {"member": "(+1/0)", "note": "It lies on site 2 of Ga's 2 kinds (6 O at a mean 2.00 Å in the crystal) and site 3 of O's 3 kinds (3 Ga at a mean 1.87 Å in the crystal). 0 is never the stable charge. Its own record has further notes. HSE06's, HISS's and r²SCAN's rest on an extended curve."}]}]}